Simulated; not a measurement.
{"formula": "MgCo2Cl6", "space_group": "C2/m", "property": "electric field gradients and quadrupole couplings", "method": {"name": "r²SCAN+U+rVV10 (U = 2.3 eV on Co)", "program": "dft", "known_error": "In our tests on 74 crystals, none a known magnet or with a U, 83 quadrupole couplings lay typically 10% from the measured ones, but small ones can be far off, and in four salts with nearly degenerate d orbitals Fe's Mössbauer splittings were mostly 1.6 to 3 times too large."}, "notes": ["The gradients are for atoms at rest. Vzz is the tensor's principal value of largest size. A coupling is the size of eQVzz/h, for the isotope's tabulated quadrupole moment Q (Stone, IAEA, INDC(NDS)-0833, 2021). A site's number counts its element's sites in the structure's order.", "The gradients are those of the magnetic state, whose order, uneven filling of the orbitals or slight distortion can give a site a gradient or an asymmetry that the structure's symmetry forbids. Where it makes a site's atoms differ, the largest is given. An NQR line leaves out the hyperfine field of that order, which would split it.", "The remaining notes are on the crystal's structure and ground state.", "In our tests on five chlorides and bromides, the gap in r²SCAN with a U was up to 1.5 eV too narrow.", "r²SCAN+U+rVV10 can choose the wrong magnetic order, or give one to a crystal that really has none."], "caution": "Some of these results are doubtful; see the notes after them.", "structure": {"cell": {"a": 11.869, "b": 3.711, "c": 9.749, "beta": 96.28}, "sites": [["Mg", "2a", 0, 0, 0], ["Co", "4i", 0.2897, 0, 0.2753], ["Cl", "4i", 0.0995, 0, 0.2317], ["Cl", "4i", 0.1503, 0, 0.602], ["Cl", "4i", 0.3713, 0, 0.0681]], "relaxed_in": "r²SCAN+U+rVV10 (U = 2.3 eV on Co)", "starting_structure": "a calculated one from the Alexandria database"}, "values": {"sites": {"Mg": {"Vzz_1e21_V_per_m2": -1.29, "asymmetry": 0.13, "isotope": "25Mg", "quadrupole_coupling_size_MHz": 6.18, "highest_NQR_line_MHz": 1.85}, "Co": {"Vzz_1e21_V_per_m2": 0.68, "asymmetry": 0.17, "isotope": "59Co", "quadrupole_coupling_size_MHz": 6.92, "highest_NQR_line_MHz": 1.48}, "Cl1": {"Vzz_1e21_V_per_m2": 11.0, "asymmetry": 0.49, "Vzz_axis": "at 15° to its shortest bond (to Co)", "isotope": "35Cl", "quadrupole_coupling_size_MHz": 21.8, "highest_NQR_line_MHz": 11.3}, "Cl2": {"Vzz_1e21_V_per_m2": -10.9, "asymmetry": 0.81, "Vzz_axis": "at 89° to its shortest bond (to Co)", "isotope": "35Cl", "quadrupole_coupling_size_MHz": 21.6, "highest_NQR_line_MHz": 11.9}, "Cl3": {"Vzz_1e21_V_per_m2": 8.39, "asymmetry": 0.99, "isotope": "35Cl", "quadrupole_coupling_size_MHz": 16.6, "highest_NQR_line_MHz": 9.54}}}, "ground_state": {"method": "r²SCAN+U+rVV10", "program": "dft", "energy_above_hull_meV_per_atom": 77, "magnetic_order": "antiferromagnetic"}, "notes_on_the_results": {"notes": ["By Löwdin's projections, Cl1's p orbital along the axis of Vzz holds 1.79 electrons, and the two across it 1.94 each on average; Cl2's p orbital along the axis of Vzz holds 1.96 electrons, and the two across it 1.81 each on average; Cl3's p orbital along the axis of Vzz holds 1.83 electrons, and the two across it 1.94 each on average. These counts move charge from anions to cations, so they compare only between sites with like neighbours, and to about 0.03 electron. In our tests an imbalance of under 0.2 electron followed the gradient poorly.", "Where the asymmetry is near 1, Vzz's sign and axis say little.", "The remaining notes are on the crystal's structure and ground state.", "The electrons with a U may settle in several states, and this is the lowest that a search found in this cell."]}, "run_times": {"this_property": ["r²SCAN+U+rVV10 single point with electric field gradients (18 atoms, 96 k-points, spin-polarised): 44 s on 16 vCPUs (Intel Xeon).", "r²SCAN+U+rVV10 single point (18 atoms, 96 k-points, spin-polarised): 60 s on 16 vCPUs (Intel Xeon).", "Together these used 28 vCPU-minutes."]}}